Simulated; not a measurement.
{"formula": "Ga4SnS7", "space_group": "Pmn2_1", "property": "Mössbauer parameters", "of": {"nucleus": "119Sn"}, "method": {"name": "r²SCAN", "program": "dft", "known_error": "In our tests its isomer shifts missed 27 measured ones by 0.12 mm/s on average, and its splittings were typically a quarter off, and too large for tin(II)."}, "notes": ["The parameters are for atoms at rest. Velocities are for the γ ray of 23.87 keV. The splitting has the sign of eQVzz, for the excited level's tabulated quadrupole moment Q of −132 mb (Stone, IAEA, INDC(NDS)-0833, 2021).", "The isomer shift is against CaSnO₃ or SnO₂, from the density at the nucleus by a straight line that is fitted to the measured shifts of 27 sites. How well it ranks similar crystals hasn't been tested.", "Spin–orbit coupling is left out, which can move the gradients at and beside Sn. In our tests it moved some heavy elements' by next to nothing, and Bi's in Bi₂Se₃ by over half.", "The remaining notes are on the crystal's structure and ground state.", "The gap in r²SCAN is typically 20 to 30% too narrow, by our tests."], "caution": "The crystal's structure or ground state is in some doubt; see the notes after the results.", "structure": {"cell": {"a": 14.922, "b": 6.37, "c": 6.007}, "sites": [["Ga", "4b", 0.1233, 0.1581, 0], ["Ga", "4b", 0.2464, 0.6798, 0.007], ["Sn", "2a", 0, 0.4801, 0.5355], ["S", "2a", 0, 0.3497, 0.1034], ["S", "4b", 0.1194, 0.1796, 0.6155], ["S", "4b", 0.121, 0.8293, 0.121], ["S", "4b", 0.2491, 0.6681, 0.6195]], "relaxed_in": "r²SCAN", "starting_structure": "a calculated one from the Alexandria database"}, "values": {"sites": {"Sn": {"isomer_shift_mm_per_s": 3.55, "quadrupole_splitting_mm_per_s": 1.27, "Vzz_1e21_V_per_m2": -14.7, "asymmetry": 0.49, "Vzz_axis": "at 46° to its shortest bond (to S)"}}}, "ground_state": {"method": "r²SCAN", "program": "dft", "energy_above_hull_meV_per_atom": 11, "magnetic_order": "none"}, "notes_on_the_results": {"notes": ["By Löwdin's projections, Sn's valence shell holds 1.86 s and 1.54 p electrons, of which the p orbital along the axis of Vzz holds 0.64 electrons, and the two across it 0.45 each on average. These counts move charge from anions to cations, so they compare only between sites with like neighbours, and to about 0.03 electron. In our tests an imbalance of under 0.2 electron followed the gradient poorly. In a few test crystals an s electron was worth about +3.6 mm/s of shift, and a p electron −0.4.", "The remaining notes are on the crystal's structure and ground state.", "The crystal lies 11 meV per atom above another structure of this formula, a measured one (COD 4001920) in space group Pc."]}, "run_times": {"this_property": ["r²SCAN single point with electric field gradients (24 atoms, 72 k-points): 22 s on 16 vCPUs (AMD EPYC).", "r²SCAN single point (24 atoms, 72 k-points): 35 s on 16 vCPUs (AMD EPYC).", "Together these used 15 vCPU-minutes."]}}